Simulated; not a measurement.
{"formula": "K2PbO3", "space_group": "Pnma", "property": "refractive index and optical absorption", "method": {"name": "r²SCAN by independent particles, moved to HSE06's gap, without excitons, local fields, phonons or spin–orbit coupling", "program": "dft", "known_error": "In our tests on 54 crystals with direct gaps over 1.2 eV, it missed the refractive index measured below the gap by 3% on average, while Abbe numbers were about a quarter too high, and absorption near the edge was often only half the measured."}, "notes": ["If p, d or f levels of Pb form a band edge, spin–orbit coupling mixes them, which can brighten a weak or forbidden transition, though not one that parity forbids, and can shrink the spread between polarisations.", "The onsets share the error of HSE06's gap. In our tests on 150 semiconductors to which it gave 1 to 4 eV, HSE06 missed the measured gap by 0.3 eV on average, and was up to about 1 eV too narrow in ionic ones.", "The remaining notes are on the crystal's structure and ground state.", "A real form can lie above another if it is made at high pressure or temperature. DFT can also misrank two forms, as r²SCAN puts rutile above anatase, and hcp Co above bcc.", "The gap in r²SCAN is typically 20 to 30% too narrow, by our tests."], "values": {"refractive_index_at_long_wavelengths": 1.88, "electronic_permittivity": 3.53, "refractive_index_at_589_nm": 1.97, "refractive_index_at_589_nm_by_polarisation": {"along a": 2.04, "along b": 1.93, "along c": 1.95}, "birefringence_at_long_wavelengths": 0.084, "birefringence_at_589_nm": 0.113, "abbe_number": null, "onset_of_direct_absorption_at_1_per_μm_eV": 2.8, "onset_above_band_gap_eV": 0.06, "onset_of_direct_absorption_at_10_per_μm_eV": 3.4, "direct_absorption_at_589_nm_per_μm": 0, "efficiency_of_an_ideal_solar_cell_0.5_μm_thick_by_direct_absorption_percent": 6.7}, "structure": {"cell": {"a": 6.019, "b": 10.572, "c": 6.954}, "sites": [["K", "8d", 0.2314, 0.0857, 0.1117], ["Pb", "4c", 0.2689, 0.25, 0.6508], ["O", "4c", 0.3743, 0.25, 0.3736], ["O", "8d", 0.0066, 0.1158, 0.719]], "relaxed_in": "r²SCAN", "starting_structure": "a calculated one from the Materials Project"}, "ground_state": {"method": "r²SCAN", "program": "dft", "energy_above_hull_meV_per_atom": 27, "magnetic_order": "none"}, "notes_on_the_results": {"notes": ["Every transition is moved up by 0.93 eV, which makes the least direct gap 2.75 eV, as in HSE06. That is also its band gap, to within 0.02 eV.", "The transition across r²SCAN's least direct gap, at Γ, is weak: its Kane energy 2|p|²/m is 0.53 eV, as a mean over polarisations (1.6 along a, 0.00 along b and 0.00 along c). The first transition at that point whose mean Kane energy is 1 eV or more lies 0.28 eV higher.", "Some polarisation reaches 1 per μm at 2.75 eV, and at 3.03 eV all of them do, a spread of 0.27 eV. By axis, it is first reached at 2.75 eV along a, 3.03 eV along b and 3.02 eV along c.", "Up to 10 eV, the mean ε₂, smoothed by 0.1 eV, has 5 peaks, of which the lowest in energy and the most prominent are 2.7 at 4.2 eV, 2.2 at 6.1 eV, 3.9 at 7.4 eV and 2.8 at 8.9 eV.", "The mean index rises by 0.0992 from 656 to 486 nm, for an Abbe number of 9.8, which doesn't count, since the crystal absorbs at or near those wavelengths.", "Sunlight (AM1.5G) offers 3.6 mA/cm² above the band gap of 2.74 eV, of which a film 500 nm thick on a mirror, with no reflection at its front, absorbs 3.0. With only the radiative loss of a perfect absorber with that gap, a film's efficiency would be 6.7%.", "The remaining notes are on the crystal's structure and ground state.", "The crystal lies 27 meV per atom above another structure of this formula, a measured one (COD 1527292) in space group P6_3/mcm."]}, "run_times": {"this_property": ["HSE06 single point with band energies (24 atoms, 24 k-points, bands at 5 k-points): 33 s on 16 vCPUs (Intel Xeon).", "r²SCAN single point with independent-particle optics (24 atoms, 36 k-points, 18-point k-mesh for the optics, 187 bands, k·p interpolation between the k-points): 70 s on 4 vCPUs (Intel Xeon).", "r²SCAN single point with independent-particle optics (24 atoms, 36 k-points, 1 k-point for the optics, 38 empty bands): 32 s on 4 vCPUs (Intel Xeon).", "Together these used 16 vCPU-minutes."]}}